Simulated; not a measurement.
{"stack_from_the_bottom_up": "RuAl(110) | 7 atomic planes of N-terminated TiN(111) | RuAl(110)", "subject": "The electrical resistance and the adhesion of a thin crystalline layer between two conductors, as at the floor of a via in a chip's wiring.", "series": ["Conductors on both sides of 7 atomic planes of N-terminated TiN(111) (what changes is the conductor, and with it the match of the lattices)", "RuAl(110) | 7 atomic planes of N-terminated TiN(111) | another conductor (what changes is that conductor, and with it the match of the lattices)", "Films of N-terminated TiN(111) between two crystals of RuAl(110) (what changes is the film's thickness)", "Liners between two crystals of RuAl(110) (what changes is the liner, which is one sheet, a film of about 1 nm, or a few such films)"], "method": {"structure": "Plane-wave PAW r²SCAN in our DFT code, at 0 K, with a smooth cutoff centred on 510 eV and no spin–orbit coupling. The slab has 190 atoms and 76 Å², with vacuum beyond it and a dipole correction. Its crystals share one plane lattice, at which each bulk was relaxed along the normal. Each lead's outer planes keep that bulk's spacing, and the upper ones move as one block. The rest was relaxed with 10 k-points in the plane and 0.2 eV of Gaussian smearing, without spin.", "search": "The learned potentials PET-MAD-XS and PET-MAD proposed forms, in 360 relaxations and short anneals. Those varied each crystal's translation and twin, and the number of each lead's atoms at its face (by whole formula units), which come from or go to its bulk. 2 of 2 independent searches ended within 0.01 J/m² of PET-MAD's lowest. r²SCAN relaxed 4 forms, and the lowest that kept both leads' crystals whole is given. The faces, their terminations and orientation, and the repeat were chosen, and not searched. The interfaces were kept sharp, so mixing and reaction weren't tried.", "resistance": "Landauer transmission at zero bias between two semi-infinite perfect crystals, from plane-wave PAW DFT in our DFT code, in r²SCAN, PBEsol and LAK (the meta-GGA of Lebeda, Aschebrock and Kümmel), all on one structure. The junction's potential comes from a slab of 310 atoms, with about 15 Å or more of each crystal, k-points that span 38 Å or more, a Gaussian smearing of 0.1 eV and no search for lower electronic states. Each crystal's potential comes from a bulk run of its own. The plane waves fade out smoothly around 510 eV in r²SCAN, 480 eV in PBEsol and 570 eV in LAK. The conductance per area, G, is averaged over the electrons' energies at 300 K, with the atoms at rest, and is summed over 74 inequivalent k-points in r²SCAN, on a fixed mesh of 18×8. With G₁ and G₂ the perfect crystals' ballistic conductances, the specific resistance is 1/G − (1/G₁ + 1/G₂)/2, a formula that takes the arriving electrons' directions to be randomised. 1 fΩ m² is 10⁻¹⁵ Ω m².", "adhesion": "The work of adhesion parts two materials. A bare lead is left with a perfect, pure face, for which any atoms come from or go to its bulk, and a film stays on its other side. The stack has the same layers from both ends, so only its upper side was parted. Each half keeps the stack's plane lattice, and was shaken and relaxed by r²SCAN, with no search for reconstructions. The energies are single points with 22 k-points and 0.15 eV of smearing, extrapolated to none, each with a search for lower electronic states, which tries other magnetic orders in r²SCAN only. PBEsol and RPBE use r²SCAN's structures, scaled evenly to their own mean volume of the two leads."}, "checks_and_errors": {"resistance": "This method missed its lab check. On sharp joins of 27 pairs of elemental metals, the main method differed from the resistances measured in cold, mostly sputtered multilayers by a factor of 1.8 on average, with 16 too high, and several off by over threefold. A magnet counted by a quarter of the sum of its two spins' resistances. Without the 4 pairs that mix most in those samples the mean factor was 1.6. Where two pairs' measurements differ by over 75%, it ordered them rightly 83% of the time. Through a layer of h-BN it was many orders of magnitude under the one measurement, whose transferred sheet may not have been in clean contact. We found no usable measurement for a conducting liner, a residue or a compound's join. As a second code, SIESTA with TBtrans repeated 88 of our smaller junctions in PBEsol, on the same structures and by the same formula. Of those, 53 had a liner or residue, and 81 were drawn at random. It gave no result on 2 more. It hadn't finished 2 more. Our DFT code's whole resistance differed from SIESTA's by a median 1.9%, and by at most 17%.", "adhesion": "Works of adhesion missed our lab check, on 12 similar pairs, nearly all with Cu. Clean cells at 0 K differed from the measurements, most of which were made hot, by 99% of their size on average (10 too high).", "our_tests_of_these_stacks": "In 12 stacks, longer leads with refined k-points moved the resistance by under 4%, but by 9% through graphene. In eight, denser k-points moved the work by under 1%. Relaxing 4 Å more of each lead moved the work by up to 3%, and the resistance by up to 4% in six joins and by 5, 9 and 21% through three crystalline films. In 11 such stacks drawn at random, a search of twice the effort from another seed found a form over 0.01 J/m² lower once, by 0.08 J/m². The match matters more: Mo(001) | TiN(001) | Mo(001) had about three times the resistance and twice the adhesion with Mo[100] along TiN[110], atom for atom, as with their cube axes aligned, at 8:9 cells. ", "limits": "The film has no vacancies or grain boundaries, and its atoms are at rest, so it lacks a real film's own resistivity, and its resistance needn't rise with its thickness. A real liner is often amorphous, off its formula or oxidised. A small repeat has no widely spaced misfit dislocations, and fixes the crystals' orientation and strain."}, "layers_in_r²SCAN": {"lower RuAl": {"crystal": "CsCl type", "surface_cells": 6, "principal_strains_in_the_plane_percent": [0.8, 0.1], "strain_along_the_normal_percent": -0.3}, "TiN": {"crystal": "rock salt", "surface_cells": 10, "principal_strains_in_the_plane_percent": [-0.2, -1.6], "height_from_its_lowest_atom_to_its_highest_A": 7.44, "mean_and_largest_distance_of_an_atom_from_its_crystal's_site_A": [0.08, 0.24], "least_angle_between_its_closest_rows_of_metal_atoms_and_those_of_the_crystal_below_deg": 19}, "upper RuAl": {"crystal": "CsCl type", "surface_cells": 6, "principal_strains_in_the_plane_percent": [0.8, 0.1], "strain_along_the_normal_percent": -0.3, "least_angle_between_its_closest_rows_of_metal_atoms_and_those_of_the_crystal_below_deg": 19}, "atoms_added_to_the_lower_and_the_upper_lead's_perfect_face": [0, 0]}, "resistance": {"by_method": {"r²SCAN": {"specific_resistance_fOhm_m2": 2.56, "conductance_per_fOhm_m2": 0.3041, "perfect_crystal's_ballistic_conductance_per_fOhm_m2": 1.36, "percent_of_channels_reflected": 77.7, "change_in_the_resistance_on_every_other_k_point_percent": 1.2}, "PBEsol": {"specific_resistance_fOhm_m2": 2.34, "conductance_per_fOhm_m2": 0.325, "perfect_crystal's_ballistic_conductance_per_fOhm_m2": 1.37, "percent_of_channels_reflected": 76.2, "change_in_the_resistance_on_every_other_k_point_percent": 1.1}, "LAK": {"specific_resistance_fOhm_m2": 2.77, "conductance_per_fOhm_m2": 0.2854, "perfect_crystal's_ballistic_conductance_per_fOhm_m2": 1.36, "percent_of_channels_reflected": 79.1, "change_in_the_resistance_on_every_other_k_point_percent": 0.6}}, "range_across_methods_as_percent_of_their_mean": 16.6, "what_it_adds_to_a_via_of_10_by_10_nm_in_r²SCAN_ohm": 25.6}, "adhesion": {"TiN | upper RuAl": {"work_of_adhesion_J_m2": {"r²SCAN": 2.77, "PBEsol": 3.34, "RPBE": 2.02}, "work_functions_of_the_parted_faces_in_r²SCAN_eV": {"lower half": 6.96, "upper half": 4.78}}}, "other_low_forms": [{"r²SCAN_energy_over_the_given_form_J_m2": 0.02, "r²SCAN_specific_resistance_fOhm_m2": 2.36}], "with_copper_for_comparison": {"Cu(111) | 7 atomic planes of N-terminated TiN(111) | Cu(111)": {"specific_resistance_fOhm_m2": {"r²SCAN": 2.62, "PBEsol": 2.2, "LAK": 2.89}, "work_of_adhesion_J_m2": {"r²SCAN": 1.85, "PBEsol": 2.19, "RPBE": 0.94}}}, "bonds_and_charges_in_r²SCAN": {"lower RuAl | TiN": {"spacing_of_the_two_first_layers_A": 1.65, "their_ranges_of_heights_A": [0.27, 0.25], "pairs_of_the_two_materials": {"Al-N": {"shortest_A": 1.9, "within_2.3_A": {"per_nm2": 10.5, "mean_A": 2.02}}, "Al-Ti": {"shortest_A": 2.81, "within_3.19_A": {"per_nm2": 9.2, "mean_A": 3.01}}, "Ru-N": {"shortest_A": 1.93, "within_2.59_A": {"per_nm2": 14.4, "mean_A": 2.16}}, "Ru-Ti": {"shortest_A": 2.68, "within_3.48_A": {"per_nm2": 14.4, "mean_A": 3.05}}}, "atoms_at_the_interface": {"lower RuAl": {"Al": {"atoms": 6, "mean_bader_charge_e": 2.23, "mean_hirshfeld_moment_muB": 0.0}, "Ru": {"atoms": 6, "mean_bader_charge_e": -1.05, "mean_hirshfeld_moment_muB": 0.01}}, "TiN": {"N": {"atoms": 10, "mean_bader_charge_e": -1.67, "mean_hirshfeld_moment_muB": 0.0}}}}, "TiN | upper RuAl": {"spacing_of_the_two_first_layers_A": 1.65, "their_ranges_of_heights_A": [0.28, 0.39], "pairs_of_the_two_materials": {"N-Al": {"shortest_A": 1.9, "within_2.3_A": {"per_nm2": 10.5, "mean_A": 2.04}}, "N-Ru": {"shortest_A": 1.92, "within_2.59_A": {"per_nm2": 14.4, "mean_A": 2.15}}, "Ti-Al": {"shortest_A": 2.87, "within_3.19_A": {"per_nm2": 7.9, "mean_A": 2.99}}, "Ti-Ru": {"shortest_A": 2.65, "within_3.48_A": {"per_nm2": 14.4, "mean_A": 3.01}}}, "atoms_at_the_interface": {"TiN": {"N": {"atoms": 10, "mean_bader_charge_e": -1.66, "mean_hirshfeld_moment_muB": 0.0}}, "upper RuAl": {"Ru": {"atoms": 6, "mean_bader_charge_e": -1.04, "mean_hirshfeld_moment_muB": 0.02}, "Al": {"atoms": 6, "mean_bader_charge_e": 2.22, "mean_hirshfeld_moment_muB": 0.0}}}}, "the leads' deeper relaxed planes": {"lower RuAl": {"Al": {"atoms": 12, "mean_bader_charge_e": 2.12, "mean_hirshfeld_moment_muB": 0.0}, "Ru": {"atoms": 12, "mean_bader_charge_e": -2.2, "mean_hirshfeld_moment_muB": 0.01}}, "upper RuAl": {"Ru": {"atoms": 12, "mean_bader_charge_e": -2.21, "mean_hirshfeld_moment_muB": 0.01}, "Al": {"atoms": 12, "mean_bader_charge_e": 2.12, "mean_hirshfeld_moment_muB": 0.0}}}, "net_bader_charge_e_per_nm2": {"lower RuAl": 8.1, "TiN": -16.1, "upper RuAl": 7.9}}, "notes": ["r²SCAN found moments of up to 0.4 μB in the stack, 0.4 μB in the lower half and 0.4 μB in the upper half, counting the slab's far faces. The other methods' single points lost them, so those moments may be an artefact of r²SCAN."], "structure": {"about": "The relaxed slab. Its first 24 atoms and its next 24 are perfect crystal, which the lower and the upper lead continue.", "cell_A": [[5.1723, 0.0, 0.0], [0.0, 14.7302, 0.0], [0.0, 0.0, 41.0]], "atoms_A": [["Al", 0.862, 9.82, 8.602], ["Al", 4.31, 12.275, 8.602], ["Al", 2.586, 0.0, 8.602], ["Al", 0.862, 2.455, 8.602], ["Al", 4.31, 4.91, 8.602], ["Al", 2.586, 7.365, 8.602], ["Ru", 3.448, 9.82, 8.602], ["Ru", 1.724, 12.275, 8.602], ["Ru", 0.0, 0.0, 8.602], ["Ru", 3.448, 2.455, 8.602], ["Ru", 1.724, 4.91, 8.602], ["Ru", 0.0, 7.365, 8.602], ["Al", 4.31, 8.593, 6.5], ["Al", 2.586, 11.048, 6.5], ["Al", 0.862, 13.503, 6.5], ["Al", 4.31, 1.228, 6.5], ["Al", 2.586, 3.683, 6.5], ["Al", 0.862, 6.138, 6.5], ["Ru", 1.724, 8.593, 6.5], ["Ru", 0.0, 11.048, 6.5], ["Ru", 3.448, 13.503, 6.5], ["Ru", 1.724, 1.228, 6.5], ["Ru", 0.0, 3.683, 6.5], ["Ru", 3.448, 6.138, 6.5], ["Ru", 1.411, 4.349, 31.64], ["Ru", 3.135, 1.894, 31.64], ["Ru", 4.859, 14.169, 31.64], ["Ru", 1.411, 11.714, 31.64], ["Ru", 3.135, 9.259, 31.64], ["Ru", 4.859, 6.804, 31.64], ["Al", 3.997, 4.349, 31.64], ["Al", 0.548, 1.894, 31.64], ["Al", 2.273, 14.169, 31.64], ["Al", 3.997, 11.714, 31.64], ["Al", 0.548, 9.259, 31.64], ["Al", 2.273, 6.804, 31.64], ["Ru", 4.859, 3.122, 33.742], ["Ru", 1.411, 0.667, 33.742], ["Ru", 3.135, 12.942, 33.742], ["Ru", 4.859, 10.487, 33.742], ["Ru", 1.411, 8.032, 33.742], ["Ru", 3.135, 5.577, 33.742], ["Al", 2.273, 3.122, 33.742], ["Al", 3.997, 0.667, 33.742], ["Al", 0.548, 12.942, 33.742], ["Al", 2.273, 10.487, 33.742], ["Al", 3.997, 8.032, 33.742], ["Al", 0.548, 5.577, 33.742], ["Al", 0.921, 13.502, 14.775], ["Al", 4.177, 1.242, 14.988], ["Al", 2.544, 3.687, 14.951], ["Al", 0.866, 6.113, 14.868], ["Al", 4.389, 8.64, 14.779], ["Al", 2.577, 10.978, 14.843], ["Ru", 3.525, 13.448, 14.936], ["Ru", 1.598, 1.236, 14.752], ["Ru", 5.111, 3.68, 14.878], ["Ru", 3.471, 6.107, 14.803], ["Ru", 1.833, 8.523, 15.017], ["Ru", 5.167, 11.088, 15.015], ["Al", 4.334, 12.289, 12.744], ["Al", 2.616, 14.661, 12.746], ["Al", 0.794, 2.522, 12.725], ["Al", 4.332, 4.873, 12.761], ["Al", 2.587, 7.414, 12.726], ["Al", 0.891, 9.808, 12.798], ["Ru", 1.741, 12.234, 12.834], ["Ru", -0.002, 0.038, 12.843], ["Ru", 3.381, 2.428, 12.864], ["Ru", 1.744, 4.927, 12.844], ["Ru", 0.017, 7.366, 12.841], ["Ru", 3.476, 9.834, 12.825], ["Al", 2.598, 11.046, 10.692], ["Al", 0.857, 13.504, 10.715], ["Al", 4.29, 1.226, 10.708], ["Al", 2.572, 3.678, 10.709], ["Al", 0.876, 6.138, 10.702], ["Al", 4.319, 8.589, 10.699], ["Ru", 0.011, 11.043, 10.691], ["Ru", 3.45, 13.495, 10.675], ["Ru", 1.705, 1.221, 10.692], ["Ru", 5.156, 3.686, 10.67], ["Ru", 3.462, 6.134, 10.691], ["Ru", 1.729, 8.605, 10.687], ["N", 1.124, 1.308, 16.651], ["N", 3.799, 2.742, 16.412], ["N", 1.234, 4.214, 16.484], ["N", 3.757, 5.682, 16.667], ["N", 1.108, 7.158, 16.526], ["N", 3.662, 8.62, 16.532], ["N", 1.182, 10.104, 16.466], ["N", 3.622, 11.571, 16.416], ["N", 1.122, 13.047, 16.603], ["N", 3.866, 14.651, 16.546], ["Ti", 2.044, 14.546, 17.438], ["Ti", 4.639, 1.284, 17.757], ["Ti", 2.05, 2.744, 17.658], ["Ti", 4.658, 4.219, 17.574], ["Ti", 2.031, 5.701, 17.593], ["Ti", 4.586, 7.166, 17.648], ["Ti", 2.004, 8.627, 17.687], ["Ti", 4.599, 10.115, 17.558], ["Ti", 1.992, 11.546, 17.68], ["Ti", 4.587, 13.07, 17.532], ["N", 2.881, 1.262, 18.895], ["N", 0.314, 2.761, 18.91], ["N", 2.898, 4.216, 18.903], ["N", 0.306, 5.7, 18.912], ["N", 2.865, 7.182, 18.911], ["N", 0.279, 8.654, 18.904], ["N", 2.885, 10.108, 18.902], ["N", 0.277, 11.578, 18.853], ["N", 2.888, 13.069, 18.862], ["N", 0.313, 14.522, 18.907], ["Ti", 3.715, 14.53, 20.104], ["Ti", 1.206, 1.272, 20.126], ["Ti", 3.779, 2.759, 20.14], ["Ti", 1.132, 4.213, 20.106], ["Ti", 3.69, 5.694, 20.117], ["Ti", 1.184, 7.174, 20.137], ["Ti", 3.762, 8.651, 20.134], ["Ti", 1.132, 10.13, 20.143], ["Ti", 3.782, 11.569, 20.076], ["Ti", 1.157, 13.056, 20.092], ["N", 4.594, 1.269, 21.331], ["N", 2.005, 2.755, 21.341], ["N", 4.585, 4.209, 21.331], ["N", 2.033, 5.715, 21.352], ["N", 4.596, 7.187, 21.337], ["N", 2.024, 8.637, 21.372], ["N", 4.636, 10.117, 21.382], ["N", 2.031, 11.595, 21.317], ["N", 4.622, 13.049, 21.32], ["N", 2.033, 14.514, 21.335], ["Ti", 0.305, 14.533, 22.588], ["Ti", 2.867, 1.27, 22.63], ["Ti", 0.238, 2.744, 22.661], ["Ti", 2.853, 4.226, 22.614], ["Ti", 0.276, 5.694, 22.467], ["Ti", 2.88, 7.161, 22.794], ["Ti", 0.337, 8.647, 22.752], ["Ti", 2.913, 10.153, 22.552], ["Ti", 0.298, 11.592, 22.662], ["Ti", 2.897, 13.069, 22.554], ["N", 1.134, 1.289, 23.58], ["N", 3.654, 2.742, 23.737], ["N", 1.088, 4.213, 23.856], ["N", 3.807, 5.67, 23.584], ["N", 1.059, 7.05, 23.655], ["N", 3.793, 8.7, 23.713], ["N", 1.309, 10.176, 23.743], ["N", 3.757, 11.621, 23.728], ["N", 1.225, 13.049, 23.728], ["N", 3.774, 14.517, 23.718], ["Ru", 1.389, 7.981, 25.384], ["Ru", 3.245, 5.585, 25.465], ["Ru", 4.934, 3.158, 25.357], ["Ru", 1.415, 0.714, 25.388], ["Ru", 2.974, 13.114, 25.205], ["Ru", 4.855, 10.292, 25.113], ["Al", 3.958, 7.985, 25.503], ["Al", 0.651, 5.57, 25.306], ["Al", 2.332, 3.146, 25.306], ["Al", 4.038, 0.717, 25.413], ["Al", 0.405, 12.873, 25.435], ["Al", 2.272, 10.553, 25.407], ["Ru", 4.878, 6.772, 27.458], ["Ru", 1.467, 4.365, 27.413], ["Ru", 3.125, 1.892, 27.404], ["Ru", 4.841, 14.161, 27.398], ["Ru", 1.368, 11.708, 27.377], ["Ru", 3.115, 9.295, 27.413], ["Al", 2.275, 6.837, 27.522], ["Al", 4.053, 4.307, 27.505], ["Al", 0.538, 1.919, 27.464], ["Al", 2.265, 14.141, 27.516], ["Al", 3.956, 11.719, 27.39], ["Al", 0.521, 9.267, 27.466], ["Ru", 3.159, 5.579, 29.566], ["Ru", 4.873, 3.115, 29.567], ["Ru", 1.396, 0.67, 29.552], ["Ru", 3.129, 12.924, 29.54], ["Ru", 4.843, 10.497, 29.533], ["Ru", 1.406, 8.045, 29.564], ["Al", 0.573, 5.573, 29.555], ["Al", 2.288, 3.122, 29.541], ["Al", 3.983, 0.664, 29.536], ["Al", 0.542, 12.944, 29.537], ["Al", 2.253, 10.493, 29.54], ["Al", 3.997, 8.037, 29.54]]}, "run_times": ["r²SCAN relaxation of a bulk crystal, in our DFT code (2 atoms): 8 s on 16 vCPUs (AMD EPYC).", "r²SCAN relaxation of a bulk crystal, in our DFT code (2 atoms): 5 s on 8 vCPUs (AMD EPYC).", "r²SCAN relaxation of the bulk crystals on their common plane lattice, in our DFT code (2 atoms): 121 s on 16 vCPUs (AMD EPYC).", "search for the stack's forms with the learned potentials PET-MAD-XS and PET-MAD, 2 runs (190 atoms): 882 to 1,524 s each on 16 vCPUs (AMD EPYC, Intel Xeon).", "r²SCAN relaxation of the stack, in our DFT code, 4 runs (188 to 190 atoms): 53 to 69 s each on one H200.", "r²SCAN single point of a strained bulk crystal, in our DFT code (2 atoms): 62 s on 16 vCPUs (AMD EPYC).", "r²SCAN single point, in our DFT code, 5 runs (60 to 190 atoms): 40 to 197 s each on one H200.", "r²SCAN relaxation of one of the parted halves, in our DFT code, 3 runs (60 to 130 atoms): 12 to 18 s each on one H200.", "PBEsol relaxation of a bulk crystal, in our DFT code (2 atoms): 12 s on 16 vCPUs (AMD EPYC).", "PBEsol single point, in our DFT code, 3 runs (60 to 190 atoms): 14 to 36 s each on one H200.", "RPBE relaxation of a bulk crystal, in our DFT code (2 atoms): 10 s on 16 vCPUs (AMD EPYC).", "RPBE single point, in our DFT code, 3 runs (60 to 190 atoms): 14 to 34 s each on one H200.", "r²SCAN transmission in our DFT code, 2 runs (310 atoms): 118 to 123 s each on one H200.", "PBEsol transmission in our DFT code (310 atoms): 110 s on one H200.", "LAK transmission in our DFT code (310 atoms): 137 s on one H200."]}